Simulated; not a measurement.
{"formula": "Zn2(TeO3)F2", "space_group": "Pnma", "property": "refractive index and optical absorption", "method": {"name": "r²SCAN by independent particles, moved to HSE06's gap, without excitons, local fields, phonons or spin–orbit coupling", "program": "dft", "known_error": "In our tests on 54 crystals with direct gaps over 1.2 eV, it missed the refractive index measured below the gap by 3% on average, while Abbe numbers were about a quarter too high, and absorption near the edge was often only half the measured."}, "notes": ["If p, d or f levels of Te form a band edge, spin–orbit coupling mixes them, which can brighten a weak or forbidden transition, though not one that parity forbids, and can shrink the spread between polarisations.", "Coordinates of k are in the reciprocal axes of the conventional cell.", "The remaining notes are on the crystal's structure and ground state.", "The gap in r²SCAN is typically 20 to 30% too narrow, by our tests."], "values": {"refractive_index_at_long_wavelengths": 1.87, "electronic_permittivity": 3.5, "refractive_index_at_589_nm": 1.91, "refractive_index_at_589_nm_by_polarisation": {"along a": 1.93, "along b": 1.94, "along c": 1.85}, "birefringence_at_long_wavelengths": 0.086, "birefringence_at_589_nm": 0.094, "abbe_number": 35, "onset_of_direct_absorption_at_1_per_μm_eV": 5.41, "onset_above_band_gap_eV": 0.0, "onset_of_direct_absorption_at_10_per_μm_eV": 5.83, "direct_absorption_at_589_nm_per_μm": 0, "efficiency_of_an_ideal_solar_cell_0.5_μm_thick_by_direct_absorption_percent": 0.0}, "structure": {"cell": {"a": 7.452, "b": 10.166, "c": 5.246}, "sites": [["Zn", "8d", 0.0835, 0.0694, 0.2415], ["Te", "4c", 0.3003, 0.25, 0.6851], ["O", "4c", 0.1489, 0.25, 0.3896], ["O", "8d", 0.0413, 0.6166, 0.086], ["F", "8d", 0.162, 0.5421, 0.5701]], "relaxed_in": "r²SCAN", "starting_structure": "a guess, made by putting other elements into another crystal's structure, and relaxing or resizing it with learned potentials"}, "ground_state": {"method": "r²SCAN", "program": "dft", "energy_above_hull_meV_per_atom": 0, "magnetic_order": "none"}, "notes_on_the_results": {"notes": ["Every transition is moved up by 1.04 eV, which makes the least direct gap 5.41 eV, as in HSE06. That is also its band gap.", "The transition across r²SCAN's least direct gap, at the zone-boundary point k = (0, 0.5, 0.5), is weak: its Kane energy 2|p|²/m is 0.73 eV, as a mean over polarisations (0.00 along a, 1.8 along b and 0.40 along c). Several states lie at each end, and the Kane energy is summed over those at one end. The first transition at that point whose mean Kane energy is 1 eV or more lies 0.58 eV higher.", "Some polarisation reaches 1 per μm at 5.41 eV, and at 5.62 eV all of them do, a spread of 0.21 eV. By axis, it is first reached at 5.62 eV along a, 5.41 eV along b and 5.41 eV along c.", "Up to 12 eV, the mean ε₂, smoothed by 0.1 eV, has peaks of 4.3 at 6.5 eV and 3.2 at 9.0 eV.", "The onsets share the error of HSE06's gap. In our tests on crystals other than halides to which it gave 4 to 6 eV, HSE06 missed 14 measured band gaps by 0.4 eV on average, nearly always too narrow, and 28 edges of absorption by as much, either way."]}, "run_times": {"this_property": ["HSE06 single point with band energies (32 atoms, 18 k-points, bands at 10 k-points): 41 s on 16 vCPUs (AMD EPYC).", "r²SCAN single point with independent-particle optics (32 atoms, 54 k-points, 233 bands, k·p interpolation between the k-points): 2.8 min on 4 vCPUs (AMD EPYC).", "r²SCAN single point with independent-particle optics (32 atoms, 54 k-points, 1 k-point for the optics, 53 empty bands): 63 s on 4 vCPUs (AMD EPYC).", "Together these used 26 vCPU-minutes."]}}